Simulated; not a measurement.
{"formula": "MgZr2C", "space_group": "R-3m", "property": "plasma frequency and Fermi velocity", "method": {"name": "r²SCAN", "program": "The DFT code and BoltzTraP2 26.3.1", "known_error": "In our tests on 28 metals, its plasma frequencies missed the measured ones by 13% in the median and were mostly too high, most of all in the magnets Fe and FeSn, at 1.7 and 2.6 times the measured."}, "notes": ["BoltzTraP2 interpolated the bands from 319 irreducible k-points. The sums over the Fermi surface are at 300 K, without spin–orbit coupling. The plasma frequency is Drude's, unscreened. All electrons are taken to have one mean free path λ, which isn't calculated. Correlations that make electrons heavier are left out."], "structure": {"cell": {"a": 3.326, "c": 23.624}, "sites": [["Mg", "3a", 0, 0, 0], ["Zr", "6c", 0, 0, 0.2195], ["C", "3b", 0, 0, 0.5]], "relaxed_in": "r²SCAN", "starting_structure": "a calculated one from the Alexandria database"}, "values": {"plasma_frequency_eV": 3.09, "rms_fermi_velocity_1e5_m_per_s": 4.52, "resistivity_times_mean_free_path_1e-16_ohm_m2": 25.2, "lowest_plasma_frequency_eV": 2.42, "highest_plasma_frequency_eV": 3.38, "resistivity_times_mean_free_path_along_best_axis_1e-16_ohm_m2": 21.2, "resistivity_times_mean_free_path_along_worst_axis_1e-16_ohm_m2": 40.5}, "ground_state": {"method": "r²SCAN", "program": "dft", "energy_above_hull_meV_per_atom": 0, "magnetic_order": "none"}, "notes_on_the_results": {"notes": ["The plasma frequency is 3.38 eV in the ab plane and 2.42 along c, with a root mean square of 3.09. On their own k-mesh, these sums have 0.34 states per eV and atom at the Fermi level.", "The resistivity times λ is 21.2 × 10⁻¹⁶ Ω m² in the ab plane and 40.5 along c, with a harmonic mean of 25.2."]}, "run_times": {"this_property": ["r²SCAN single point with band energies, 3 runs (4 atoms, 722 k-points): from 9 s (bands at 104 k-points) to 26 s (bands at 320 k-points) on 4 vCPUs (Intel Xeon), summing to 50 s.", "BoltzTraP2, band interpolation and Boltzmann transport, 2 runs (4 atoms, 2 bands): 3 s (104 irreducible k-points) and 3 s (319 irreducible k-points) on 4 vCPUs (AMD EPYC).", "Together these used 3.7 vCPU-minutes."]}}